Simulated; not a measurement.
{"series": "A free film of tetragonal (P4₂/nmc) ZrO2 with (001) faces, 2 layers of cations thick, at its crystal's own lattice, with both faces ended alike", "what_changes": "the ending", "about": "These values are gathered from the members' own records, and the series may have further members that aren't given here. A pair of members is compared in the methods that have both. The methods disagree on it if two put it in opposite orders, each by more than any stated margin, and it's otherwise too close to tell if one is within that margin. Signs are counted likewise. A percentage is null where the mean size is within the margin. Agreement between methods doesn't show that they're right.", "quantities": [{"quantity": "the film's gap, in eV", "methods_and_checks": [{"for": ["bare"], "about": "Single points, in VASP unless another code is named, on r²SCAN+rVV10 structures that the learned potential PET-MAD searched, at 0 K with static nuclei. One-shot HSE06 is HSE06's energy and levels on r²SCAN+rVV10's orbitals, without self-consistency. The crystals' ionisation energies in HSE06, one-shot or self-consistent, against 9 from photoemission on oxides and GaN: 7% off on average (our mark is 10%), and 3 are too large in size; the changes between them are 71% off (mark 50%), and 24 of 27 go the right way. This missed our marks. A search with twice the effort, from another seed, found a lower form, by over 0.02 J/m², in 0 of 40 bare films that keep their phase. The largest gain was 0.00 J/m², or 0% of their mean surface energy. The records give the forms so found, but a film with no such start may have missed as much. One-shot gaps are wider than self-consistent ones by 10% in TiO2, 32% in CeO2, and within 5% of them in our other compounds that had both."}, {"for": ["2 × (H2O taken up) on each face"], "about": "Single points, in VASP unless another code is named, on r²SCAN+rVV10 structures that the learned potential PET-MAD searched, at 0 K with static nuclei. One-shot HSE06 is HSE06's energy and levels on r²SCAN+rVV10's orbitals, without self-consistency. The crystals' ionisation energies in HSE06, one-shot or self-consistent, against 9 from photoemission on oxides and GaN: 7% off on average (our mark is 10%), and 3 are too large in size; the changes between them are 71% off (mark 50%), and 24 of 27 go the right way. This missed our marks. A search with twice the effort, from another seed, found a lower form, by over 0.02 J/m², in 3 of 34 films with an ending or moved ions that keep their phase. The largest gain was 0.09 J/m², or 8% of their mean surface energy. The records give the forms so found, but a film with no such start may have missed as much. With hydrogen on the faces, the levels depend on which of several nearly tied arrangements is lowest. In 33 of our first 94 watered films with several forms, those within 0.1 eV of each other differed by over 0.5 eV in the vacuum's step, and by up to 1.9 eV, or 30% of an ionisation energy. One-shot gaps are wider than self-consistent ones by 10% in TiO2, 32% in CeO2, and within 5% of them in our other compounds that had both."}, {"for": ["2 × (O replaced by 2 F) on each face"], "about": "Single points, in VASP unless another code is named, on r²SCAN+rVV10 structures that the learned potential PET-MAD searched, at 0 K with static nuclei. One-shot HSE06 is HSE06's energy and levels on r²SCAN+rVV10's orbitals, without self-consistency. The crystals' ionisation energies in HSE06, one-shot or self-consistent, against 9 from photoemission on oxides and GaN: 7% off on average (our mark is 10%), and 3 are too large in size; the changes between them are 71% off (mark 50%), and 24 of 27 go the right way. This missed our marks. A search with twice the effort, from another seed, found a lower form, by over 0.02 J/m², in 3 of 34 films with an ending or moved ions that keep their phase. The largest gain was 0.09 J/m², or 8% of their mean surface energy. The records give the forms so found, but a film with no such start may have missed as much. One-shot gaps are wider than self-consistent ones by 10% in TiO2, 32% in CeO2, and within 5% of them in our other compounds that had both."}], "members": [{"member": "bare", "r²SCAN+rVV10": 4.18, "one-shot HSE06": 5.38, "HSE06": 5.27}, {"member": "2 × (H2O taken up) on each face", "note": "A film that we count as having left this phase is 0.18 J/m² lower in r²SCAN+rVV10. Any faces with which it leaves its phase are passed over, so its faces needn't be those that it has at other thicknesses.", "r²SCAN+rVV10": 4.27, "one-shot HSE06": 5.42, "HSE06": 5.22}, {"member": "2 × (O replaced by 2 F) on each face", "note": "It has left its phase, as it was cut.", "r²SCAN+rVV10": 4.73, "one-shot HSE06": 6.03, "HSE06": 5.94}], "agreement": {"margin": 0.05, "all methods": {"on_each_member's_sign": {"agree": 3, "disagree": 0}, "on_each_pair's_order": {"agree": 2, "disagree": 0, "too_close_to_tell": 1}}, "one-shot HSE06 against r²SCAN+rVV10": {"on_each_member's_sign": {"agree": 3, "disagree": 0}, "on_each_pair's_order": {"agree": 2, "disagree": 0, "too_close_to_tell": 1}, "mean_difference": 1.22, "mean_absolute_difference_as_percent_of_the_mean_size": 27.7, "mean_absolute_difference_in_changes_between_members_as_percent_of_their_mean_size": 27.3}, "HSE06 against r²SCAN+rVV10": {"on_each_member's_sign": {"agree": 3, "disagree": 0}, "on_each_pair's_order": {"agree": 2, "disagree": 0, "too_close_to_tell": 1}, "mean_difference": 1.08, "mean_absolute_difference_as_percent_of_the_mean_size": 24.7, "mean_absolute_difference_in_changes_between_members_as_percent_of_their_mean_size": 47.3}}}, {"quantity": "the crystal's ionisation energy through the film's faces, as their mean, in eV", "methods_and_checks": [{"for": ["bare"], "about": "Single points, in VASP unless another code is named, on r²SCAN+rVV10 structures that the learned potential PET-MAD searched, at 0 K with static nuclei. One-shot HSE06 is HSE06's energy and levels on r²SCAN+rVV10's orbitals, without self-consistency. The crystals' ionisation energies in HSE06, one-shot or self-consistent, against 9 from photoemission on oxides and GaN: 7% off on average (our mark is 10%), and 3 are too large in size; the changes between them are 71% off (mark 50%), and 24 of 27 go the right way. This missed our marks. A search with twice the effort, from another seed, found a lower form, by over 0.02 J/m², in 0 of 40 bare films that keep their phase. The largest gain was 0.00 J/m², or 0% of their mean surface energy. The records give the forms so found, but a film with no such start may have missed as much. One-shot gaps are wider than self-consistent ones by 10% in TiO2, 32% in CeO2, and within 5% of them in our other compounds that had both."}, {"for": ["2 × (H2O taken up) on each face"], "about": "Single points, in VASP unless another code is named, on r²SCAN+rVV10 structures that the learned potential PET-MAD searched, at 0 K with static nuclei. One-shot HSE06 is HSE06's energy and levels on r²SCAN+rVV10's orbitals, without self-consistency. The crystals' ionisation energies in HSE06, one-shot or self-consistent, against 9 from photoemission on oxides and GaN: 7% off on average (our mark is 10%), and 3 are too large in size; the changes between them are 71% off (mark 50%), and 24 of 27 go the right way. This missed our marks. A search with twice the effort, from another seed, found a lower form, by over 0.02 J/m², in 3 of 34 films with an ending or moved ions that keep their phase. The largest gain was 0.09 J/m², or 8% of their mean surface energy. The records give the forms so found, but a film with no such start may have missed as much. With hydrogen on the faces, the levels depend on which of several nearly tied arrangements is lowest. In 33 of our first 94 watered films with several forms, those within 0.1 eV of each other differed by over 0.5 eV in the vacuum's step, and by up to 1.9 eV, or 30% of an ionisation energy. One-shot gaps are wider than self-consistent ones by 10% in TiO2, 32% in CeO2, and within 5% of them in our other compounds that had both."}, {"for": ["2 × (O replaced by 2 F) on each face"], "about": "Single points, in VASP unless another code is named, on r²SCAN+rVV10 structures that the learned potential PET-MAD searched, at 0 K with static nuclei. One-shot HSE06 is HSE06's energy and levels on r²SCAN+rVV10's orbitals, without self-consistency. The crystals' ionisation energies in HSE06, one-shot or self-consistent, against 9 from photoemission on oxides and GaN: 7% off on average (our mark is 10%), and 3 are too large in size; the changes between them are 71% off (mark 50%), and 24 of 27 go the right way. This missed our marks. A search with twice the effort, from another seed, found a lower form, by over 0.02 J/m², in 3 of 34 films with an ending or moved ions that keep their phase. The largest gain was 0.09 J/m², or 8% of their mean surface energy. The records give the forms so found, but a film with no such start may have missed as much. One-shot gaps are wider than self-consistent ones by 10% in TiO2, 32% in CeO2, and within 5% of them in our other compounds that had both."}], "members": [{"member": "bare", "r²SCAN+rVV10": 7.46, "one-shot HSE06": 8.2, "HSE06": 8.18}, {"member": "2 × (H2O taken up) on each face", "note": "A film that we count as having left this phase is 0.18 J/m² lower in r²SCAN+rVV10. Any faces with which it leaves its phase are passed over, so its faces needn't be those that it has at other thicknesses.", "r²SCAN+rVV10": 5.82, "one-shot HSE06": 6.54, "HSE06": 6.52}, {"member": "2 × (O replaced by 2 F) on each face", "note": "It has left its phase, as it was cut."}], "agreement": {"margin": 0.05, "all methods": {"on_each_member's_sign": {"agree": 2, "disagree": 0}, "on_each_pair's_order": {"agree": 1, "disagree": 0}}, "one-shot HSE06 against r²SCAN+rVV10": {"on_each_member's_sign": {"agree": 2, "disagree": 0}, "on_each_pair's_order": {"agree": 1, "disagree": 0}, "mean_difference": 0.73, "mean_absolute_difference_as_percent_of_the_mean_size": 11.0, "mean_absolute_difference_in_changes_between_members_as_percent_of_their_mean_size": 1.2}, "HSE06 against r²SCAN+rVV10": {"on_each_member's_sign": {"agree": 2, "disagree": 0}, "on_each_pair's_order": {"agree": 1, "disagree": 0}, "mean_difference": 0.71, "mean_absolute_difference_as_percent_of_the_mean_size": 10.7, "mean_absolute_difference_in_changes_between_members_as_percent_of_their_mean_size": 1.2}}}, {"quantity": "the mean surface stress, in N/m", "methods_and_checks": [{"for": ["bare"], "about": "Single points, in VASP unless another code is named, on r²SCAN+rVV10 structures that the learned potential PET-MAD searched, at 0 K with static nuclei. One-shot HSE06 is HSE06's energy and levels on r²SCAN+rVV10's orbitals, without self-consistency. It hasn't been checked against measurements. A search with twice the effort, from another seed, found a lower form, by over 0.02 J/m², in 0 of 40 bare films that keep their phase. The largest gain was 0.00 J/m², or 0% of their mean surface energy. The records give the forms so found, but a film with no such start may have missed as much."}, {"for": ["2 × (H2O taken up) on each face", "2 × (O replaced by 2 F) on each face"], "about": "Single points, in VASP unless another code is named, on r²SCAN+rVV10 structures that the learned potential PET-MAD searched, at 0 K with static nuclei. One-shot HSE06 is HSE06's energy and levels on r²SCAN+rVV10's orbitals, without self-consistency. It hasn't been checked against measurements. A search with twice the effort, from another seed, found a lower form, by over 0.02 J/m², in 3 of 34 films with an ending or moved ions that keep their phase. The largest gain was 0.09 J/m², or 8% of their mean surface energy. The records give the forms so found, but a film with no such start may have missed as much."}], "members": [{"member": "bare", "r²SCAN+rVV10": 1.55}, {"member": "2 × (H2O taken up) on each face", "note": "A film that we count as having left this phase is 0.18 J/m² lower in r²SCAN+rVV10. Any faces with which it leaves its phase are passed over, so its faces needn't be those that it has at other thicknesses.", "r²SCAN+rVV10": -1.39}, {"member": "2 × (O replaced by 2 F) on each face", "note": "It has left its phase, as it was cut."}]}]}